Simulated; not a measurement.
{"formula": "La2Pt2Sn", "space_group": "P4/mbm", "property": "Bader charges", "method": {"name": "r²SCAN, with Bader's analysis of the density", "program": "our DFT code", "known_error": "In our tests on over 100 crystals, our DFT code's and VASP's mean charges of an element differed by 0.01 e in the median, and by about 0.3 e at most, in perchlorates, where our DFT code's match a calculation with all the electrons."}, "notes": ["A Bader charge is not an oxidation state: in a salt it's usually smaller, and in an alloy it also counts how the atoms share the space.", "Our own script averages the atoms' charges, and gives any maximum of the density on a bond between two like atoms of a non-metal or metalloid to those atoms.", "Electrons between the atoms, as in an electride, count as an atom's unless the density has a maximum there.", "The values leave out spin–orbit coupling."], "values": {"mean_charges_e": {"La": 1.55, "Pt": -1.36, "Sn": -0.38}, "mean_basin_volumes_Å3": {"La": 20.9, "Pt": 26.4, "Sn": 29.2}}, "structure": {"cell": {"a": 7.937, "c": 3.93}, "sites": [["La", "4g", 0.1752, 0.6752, 0], ["Pt", "4h", 0.3713, 0.8713, 0.5], ["Sn", "2b", 0, 0, 0.5]], "relaxed_in": "r²SCAN", "starting_structure": "a calculated one from the Alexandria database"}, "ground_state": {"method": "r²SCAN", "program": "our DFT code", "energy_above_hull_meV_per_atom": 15, "magnetic_order": "none"}, "run_times": {"this_property": ["Our DFT code, r²SCAN single point with Bader charges (10 atoms, 350 k-points): 32 s on 4 vCPUs (AMD EPYC)."]}}